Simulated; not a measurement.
{"formula": "TiAuIn", "space_group": "P6_3/mmc", "property": "orbital make-up of the electronic states", "method": {"name": "r²SCAN, with Löwdin's projections of the states", "program": "our DFT code", "known_error": "In our tests on 61 crystals, our DFT code and VASP agreed within 0.05 eV on a centre and 1 point on a share nine times in ten, but another choice of orbitals often changes a share by 10 to 60% of itself, and typically moves a centre by 0.1 eV, or by 0.3 for an early metal's d and 0.7 for a metal's p."}, "notes": ["Our DFT code projects the states on free atoms' orbitals, made orthogonal by Löwdin's method, and our own script averages over energy, so counts and shares are approximate.", "A shell's centre is the mean energy of the middle 80% of its filled states, over all its element's atoms, and its marks are the means around their 10% and 90% points. Its count includes its share of the bonds, so a formally empty shell has one too.", "Energies are from the Fermi level, and states are counted down to −12 eV, or −17 for Ti 3d, In 5s and In 5p. A shell may have gaps between its marks, so its centre is a mean and needn't be a level. Weight in a distant band can pull a mark far out, and the centre too.", "Densities of states are of both spins, and are converged to about 5%, except beside narrow peaks and in dips. Those at the Fermi level are averaged over about 0.1 eV, so beside a steep edge they take in its tail.", "The rest of the states lies in shells that aren't named, such as most elements' outer s, or in no orbital, as between the atoms. Most metals' empty p shells aren't projected on, so their neighbours' counts and shares take in part of that weight.", "These states are calculated without spin–orbit coupling, which would split Au 5d and In 5p.", "The remaining notes are on the crystal's structure and ground state.", "r²SCAN can give a metal moments that are too large, or that the real one lacks, and can choose the wrong order."], "caution": "The crystal's structure or ground state is in some doubt; see the notes after the results.", "structure": {"cell": {"a": 4.663, "c": 5.998}, "sites": [["Ti", "2a", 0, 0, 0], ["Au", "2c", "1/3", "2/3", 0.25], ["In", "2d", "1/3", "2/3", 0.75]], "relaxed_in": "r²SCAN", "starting_structure": "a calculated one from the Alexandria database"}, "values": {"filled_shells": {"Ti 3d": {"electrons_per_atom": 2.9, "centre_eV": -1.52, "lower_mark_eV": -5.0, "upper_mark_eV": -0.3}, "Au 5d": {"electrons_per_atom": 9.5, "centre_eV": -5.43, "lower_mark_eV": -6.4, "upper_mark_eV": -4.3}, "In 5s": {"electrons_per_atom": 1.3, "centre_eV": -6.49, "lower_mark_eV": -8.9, "upper_mark_eV": -2.4}, "In 5p": {"electrons_per_atom": 2.6, "centre_eV": -3.4, "lower_mark_eV": -6.9, "upper_mark_eV": -0.9}}, "states_at_the_fermi_level_per_eV_per_atom": 0.42, "mean_states_per_eV_per_atom_in_ranges_from_the_fermi_level": {"−1.5 to 0 eV": 0.59, "−0.3 to 0 eV": 0.51, "0 to 0.3 eV": 0.55, "0 to 1.5 eV": 0.9}, "shares_at_the_fermi_level_percent": {"Ti 3d": 70, "In 5p": 16, "Au 5d": 6, "In 5s": 1, "the rest": 8}, "states_at_the_fermi_level_per_eV_per_atom_of_its_element": {"Ti 3d": 0.88, "Au 5d": 0.073, "In 5s": 0.009, "In 5p": 0.2}}, "ground_state": {"method": "r²SCAN", "program": "our DFT code", "energy_above_hull_meV_per_atom": 46, "magnetic_order": "antiferromagnetic"}, "notes_on_the_results": {"notes": ["Within 1.5 eV of the Fermi level the density of states, per eV and atom and averaged over about 0.1 eV, is highest (1.24) at +1.30 eV. Within 1.5 eV of the Fermi level it is lowest (0.42) at the Fermi level.", "The remaining notes are on the crystal's structure and ground state.", "Another structure of this formula, one built by analogy with a form of ZrAuIn, in space group F-43m, lies 42 meV per atom below the crystal.", "In its magnetic order, a distortion strains the crystal by up to 1.3% and shifts atoms by up to 0.05 Å, which is averaged out in the structure that is given."]}, "run_times": {"this_property": ["Our DFT code, r²SCAN single point with density of states (12 atoms, 240 k-points, 1,386-point k-mesh for the density of states, spin-polarised): 45 s on 16 vCPUs (AMD EPYC)."]}}